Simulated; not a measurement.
{"formula": "CsCdNpSe3", "space_group": "Cmcm", "property": "band gap", "method": {"name": "HSE06, without phonons or spin–orbit coupling", "program": "dft", "known_error": "We have no test on such magnets, and in our tests on four magnetic dioxides of actinides HSE06 missed the measured gap by 0.3 eV on average."}, "notes": ["Spin–orbit coupling, which is left out, splits a partly filled f shell, and may change this gap markedly.", "The remaining notes are on the crystal's structure and ground state.", "A partly filled 5f shell has several states in r²SCAN, and a calculation can end in one that is up to 0.1 eV per atom above the lowest, with another gap and another ranking of the magnetic orders.", "The ground state's moments on neptunium are the spins alone, without the orbital moments that spin–orbit coupling brings. The real moments on neptunium, and their order, may be quite different, or they may vanish.", "r²SCAN puts the filled 5f levels of neptunium too high and the empty ones too low, so the real gap may be much wider than r²SCAN's.", "r²SCAN+rVV10 can choose the wrong magnetic order, or give one to a crystal that really has none."], "caution": "The crystal's structure or ground state is in some doubt; see the notes after the results.", "structure": {"cell": {"a": 4.356, "b": 15.743, "c": 11.317}, "sites": [["Cs", "4c", 0, 0.2575, 0.25], ["Cd", "4c", 0, 0.5417, 0.25], ["Np", "4a", 0, 0, 0], ["Se", "4c", 0, 0.9397, 0.25], ["Se", "8f", 0, 0.3769, 0.55]], "relaxed_in": "r²SCAN+rVV10", "starting_structure": "a calculated one from the Alexandria database"}, "values": {"band_gap_eV": 1.98, "gap_type": "direct", "valence_top_at": "Γ", "conduction_bottom_at": "Γ", "least_direct_gap_eV": 1.98, "band_gap_with_spin_orbit_eV": null}, "ground_state": {"method": "r²SCAN+rVV10", "program": "dft", "energy_above_hull_meV_per_atom": 0, "band_gap_eV": 1.08, "band_gap_with_spin_orbit_eV": 0.9, "magnetic_order": "ferromagnetic", "kind_of_order_is_decided_in_this_method": false}, "notes_on_the_results": {"notes": ["Both edges belong to the majority spin.", "HSE06 with spin–orbit coupling isn't set up here for magnets. The change that the coupling makes in r²SCAN+rVV10 would leave a gap of 1.80 eV, but what it does to this partly filled shell there needn't hold in HSE06.", "The remaining notes are on the crystal's structure and ground state.", "The magnetic order is undecided, since the lowest states are too close to rank with confidence."]}, "run_times": {"this_property": ["HSE06 single point with band energies, 2 runs (12 atoms, 24 k-points, bands at 4 k-points, spin-polarised): 8.6 to 9.8 min each on 16 vCPUs (Intel Xeon).", "PBEsol+U single point, 2 runs (12 atoms, 10 k-points, spin-polarised): 30 s to 4.2 min each on 4 vCPUs (Intel Xeon).", "PBEsol+U search for the lowest filling of the orbitals (12 atoms, 10 k-points, spin-polarised, light settings): 5.4 min on 4 vCPUs (Intel Xeon).", "Together these used 5.6 vCPU-hours."]}}